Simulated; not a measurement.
{"molecule": "Ir(OMe)", "what": "The cross section and rate for the ionisation of methoxoiridium by electrons, with its polarisability, in the gas", "formula": "CH3IrO", "ligands": {"OMe": "methoxo"}, "about": "Each species is calculated as one molecule in vacuum, in its lowest form found. Molecules are chosen to fill series, and some have never been made.", "series": ["The ions of M(OMe), in the gas", "The ions of IrX, in the gas", "The ions of Ir(OMe)ₙ, in the gas"], "method": {"structure": "The lowest form found of the neutral, a triplet, from starts that the learned potential OrbMol-v2 proposed. It was relaxed in ωB97X-D3(BJ), in PySCF.", "cross_section": "The binary-encounter-Bethe (BEB) model of Kim and Rudd (Phys. Rev. A 50, 3954), a formula with no fitted constant, on the binding and kinetic energies of Hartree–Fock orbitals from PySCF 2.15.1. Those are in def2-TZVP. The level with the largest share (100%) of the orbital that ωB97X-D3(BJ)'s ion lacks is moved to ωB97M-V's vertical ionisation energy, as is any that lies above that, and the others keep Hartree–Fock's energies, which are often too deep. The rates depend strongly on those levels, so they're rougher than the peak. It's the total over all the ions that a collision gives, but leaves out excitation followed by autoionisation. Orbitals of like energies are listed together. Atoms beyond Ne have that basis uncontracted, and SBKJC core potentials, after Huo and Kim (Chem. Phys. Lett. 319, 576). Ionisation from those cores is left out.", "on_G₀W₀'s_levels": "The same sum, on ωB97X-D3(BJ)'s orbitals in that basis, with their binding energies from PySCF's G₀W₀ (density-fitted, by analytic continuation), and with no level moved. Each estimates a band of the photoelectron spectrum, without spin–orbit coupling, though beyond about 20 eV a real band often breaks up into satellites. Levels that DFT puts deeper than 40 eV only keep DFT's energies, and are marked so. A level's make-up is Löwdin's, in the free atoms' orbitals. Each spin has levels of its own, which only roughly stand for the ion's multiplets.", "dipole_and_polarisability": "ωB97M-V without its VV10 term, in PySCF, with all electrons in x2c-TZVPPall and diffuse functions. The polarisability is the electronic part alone, from the dipole in small static fields."}, "checks_against_measurements": ["On 1 measured peak cross section of a transition metal's compound, BEB on Hartree–Fock's levels is off by 0.30 Å² (2.0%), but that is too few to judge. BEB on G₀W₀'s levels is off by 9.7%.", "The rates, and the cross sections away from the peak, aren't checked.", "On 23 measured first photoelectron bands of transition metals' compounds (mostly closed shells), G₀W₀ is off by a mean of 0.25 eV (2.6%) and at most 0.7 eV, which passes the limit of 5% that was set beforehand. Their deeper levels aren't checked.", "On 16 measured polarisabilities (of hydrides, halides, three metallocenes and OsO4), ωB97M-V is off by a mean of 0.31 Å³ (3.6%), which passes the limit of 6% that was set beforehand, as do its trends. It had no case like this one, so this counts as unchecked."], "doubts": ["Some of these results are doubtful; see the notes after them."], "vertical_ionisation_energy_eV": {"ωB97M-V": 8.33, "PBE0-D3(BJ)": 8.23, "r²SCAN-D4": 8.28, "B2GP-PLYP-D3(BJ)": 8.3, "CCSD(T)": 8.38}, "Hartree–Fock_orbitals_[binding_eV,kinetic_eV,electrons]": [[8.7, 29.4, 1], [8.8, 47.3, 1], [10.1, 62.4, 1], [10.2, 58.4, 1, "moved to the ionisation energy"], [10.6, 63.8, 1], [11.1, 62.6, 1], [11.4, 58.6, 1], [11.6, 51.3, 1], [12.0, 57.0, 1], [13.0, 50.1, 2], [13.7, 47.9, 1], [16.2, 46.4, 2], [16.3, 32.3, 1], [17.0, 40.7, 3], [24.4, 42.7, 2], [35.3, 71.0, 2], [64.6, 60.6, 3], [67.8, 59.8, 3], [112.4, 45.9, 1], [114.7, 45.4, 1], [306.3, 436.0, 2], [558.8, 794.5, 2]], "BEB_cross_section_Å²": {"10 eV": 0.319, "12 eV": 0.987, "15 eV": 2.36, "20 eV": 4.66, "30 eV": 7.84, "50 eV": 10.4, "70 eV": 10.9, "100 eV": 10.7, "200 eV": 8.73, "500 eV": 5.24, "1000 eV": 3.21}, "its_peak": {"eV": 76, "Å²": 11.0}, "BEB_rate_coefficient_for_Maxwellian_electrons_m³_per_s": {"kT = 2 eV": {"value": 5e-16, "with_the_methods'_highest_and_lowest_ionisation_energies": [5e-16, 5.1e-16]}, "kT = 3 eV": {"value": 3.3e-15, "with_the_methods'_highest_and_lowest_ionisation_energies": [3.3e-15, 3.3e-15]}, "kT = 5 eV": {"value": 1.8e-14, "with_the_methods'_highest_and_lowest_ionisation_energies": [1.8e-14, 1.8e-14]}, "kT = 10 eV": {"value": 8.3e-14, "with_the_methods'_highest_and_lowest_ionisation_energies": [8.3e-14, 8.3e-14]}}, "on_G₀W₀'s_levels": {"G₀W₀_levels_[binding_eV,kinetic_eV,electrons,make-up]": [[7.9, 35.9, 1, "49% Ir 6s, 41% Ir 5d"], [8.5, 60.3, 1, "85% Ir 5d"], [8.7, 57.1, 1, "100% Ir 5d"], [8.8, 35.9, 1, "52% Ir 6s, 33% Ir 5d"], [9.1, 65.8, 1, "51% Ir 5d, 41% O 2p"], [9.6, 59.7, 2, "92% Ir 5d"], [10.2, 58.6, 1, "98% Ir 5d"], [10.8, 52.2, 1, "60% O 2p"], [11.8, 52.2, 1, "43% O 2p, 21% Ir 5d"], [12.1, 51.5, 1, "35% O 2p, 28% Ir 5d"], [12.2, 49.7, 1, "42% Ir 5d, 27% O 2p"], [15.2, 44.0, 2, "40% O 2p, 32% C 2p"], [15.4, 32.0, 1, "49% C 2p, 25% H 1s"], [15.6, 36.2, 1, "42% C 2p, 30% O 2p"], [16.0, 45.2, 2, "42% O 2p, 31% C 2p"], [22.1, 44.9, 2, "37% C 2s, 31% H 1s"], [30.5, 71.8, 2, "67% O 2s"], [58.5, 60.9, 3, "100% Ir 5p", "DFT's"], [60.1, 60.6, 3, "100% Ir 5p", "DFT's"], [102.5, 46.8, 2, "99% Ir 5s", "DFT's"], [280.6, 435.6, 2, "99% C 1s", "DFT's"], [523.4, 793.9, 2, "100% O 1s", "DFT's"]], "BEB_cross_section_Å²": {"8 eV": 0.0108, "10 eV": 0.592, "12 eV": 1.65, "15 eV": 3.39, "20 eV": 6.11, "30 eV": 9.58, "50 eV": 12.2, "70 eV": 12.7, "100 eV": 12.3, "200 eV": 9.89, "500 eV": 5.88, "1000 eV": 3.59}, "its_peak": {"eV": 72, "Å²": 12.7}, "BEB_rate_coefficient_for_Maxwellian_electrons_m³_per_s": {"kT = 2 eV": 8e-16, "kT = 3 eV": 4.9e-15, "kT = 5 eV": 2.5e-14, "kT = 10 eV": 1e-13}, "agreement": "Its first level, at 7.89 eV, is 4% below ωB97M-V's vertical ionisation energy without its spin–orbit shift. Its peak is 16% above that on Hartree–Fock's levels, and its rate at kT = 3 eV is 48% above theirs."}, "in_ωB97M-V": {"dipole_moment_D": 1.56, "mean_polarisability_Å³": 9.6}, "atoms_in_ωB97X-D3(BJ)_Å": "Ir 0.000 0.000 0.000; C 0.907 2.092 -1.683; O 0.025 0.983 -1.573; H 0.692 2.850 -0.924; H 0.752 2.528 -2.674; H 1.952 1.780 -1.592", "notes_on_the_results": {"doubts": ["The lowest state of Ir(OMe)⁺ at the neutral's structure differs from the neutral's by more than one electron's orbital, so a spectrum's first strong band may be another's."]}, "run_times": ["ωB97X-D3(BJ) relaxations of a neutral species, with its vibrations, and its single points in four functionals and with spin–orbit coupling, and its ions at that structure, its Hartree–Fock orbitals and its dipole in small fields, in PySCF (6 atoms): 1,374 s on 4 vCPUs (AMD EPYC).", "ωB97X-D3(BJ) single points of a neutral and its cation, with the neutral's Hartree–Fock orbitals and G0W0 levels, in PySCF (6 atoms): 33 s on 4 vCPUs (AMD EPYC)."]}